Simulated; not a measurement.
{"formula": "CsRb2Au3P2", "space_group": "R-3m", "property": "effective masses", "method": {"name": "r²SCAN+rVV10 without spin–orbit coupling or phonons, as the bare bands' conductivity masses, averaged over each edge's carriers at 300 K", "program": "The DFT code and BoltzTraP2 26.3.1", "known_error": "In our tests against HSE06 with spin–orbit coupling, r²SCAN's mean masses were 8% off for the electrons of 12 semiconductors and 13% off for the holes of nine, which were mostly too light."}, "notes": ["A carrier's mass is the harmonic mean over directions.", "The distance to the next band is the least at one k-point, among the states within 0.1 eV of the edge.", "Spin–orbit coupling on its heavy atoms can change the masses markedly.", "Coordinates of k are in the reciprocal axes of the conventional cell.", "The remaining notes are on the crystal's structure and ground state.", "The gap in r²SCAN+rVV10 is typically 20 to 30% too narrow, by our tests.", "With spin–orbit coupling a gap in r²SCAN+rVV10 is usually too narrow, so it needn't be nearer the real one than the gap without."], "values": {"electron_mass_mₑ": 0.35, "electron_masses_by_direction_mₑ": {"in the ab plane": 0.32, "along c": 0.41}, "electron_density_of_states_mass_mₑ": 0.92, "effective_density_of_conduction_states_at_300_K_per_cm3": 2.2e+19, "conduction_bottom_at": "zone-boundary point k = (0, 0, 1.5)", "distance_to_the_next_conduction_band_eV": 0.23, "hole_mass_mₑ": 0.78, "hole_masses_by_direction_mₑ": {"in the ab plane": 0.87, "along c": 0.66}, "hole_density_of_states_mass_mₑ": 2.1, "effective_density_of_valence_states_at_300_K_per_cm3": 7.9e+19, "valence_top_at": "zone-boundary point k = (0, 0.5, 1)", "distance_to_the_next_valence_band_eV": 0.23}, "structure": {"cell": {"a": 6.293, "c": 20.195}, "sites": [["Cs", "3a", 0, 0, 0], ["Rb", "6c", 0, 0, 0.4122], ["Au", "9d", 0.5, 0, 0.5], ["P", "6c", 0, 0, 0.2442]], "relaxed_in": "r²SCAN+rVV10", "starting_structure": "a calculated one from the Open Quantum Materials Database"}, "ground_state": {"method": "r²SCAN+rVV10", "program": "dft", "energy_above_hull_meV_per_atom": 0, "magnetic_order": "none"}, "notes_on_the_results": {"notes": ["The conduction band comes within 0.02 eV of its bottom at the zone-boundary point k = (0, 0.5, 1) too."]}, "run_times": {"this_property": ["r²SCAN+rVV10 single point with band energies (8 atoms, 50 k-points, bands at 32 k-points): 15 s on 4 vCPUs (Intel Xeon).", "r²SCAN+rVV10 single point with band energies, 5 runs (8 atoms, 50 k-points): from 11 s (bands at 253 k-points) to 19 s (bands at 320 k-points) on 16 vCPUs (Intel Xeon), summing to 73 s.", "BoltzTraP2, band interpolation and Boltzmann transport (8 atoms, 5 bands, 682 irreducible k-points): 16 s on 4 vCPUs (Intel Xeon).", "Together these used 22 vCPU-minutes."]}}